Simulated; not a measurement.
{"title": "Selective deposition: HfCl₄ [hafnium tetrachloride] on a layer of the inhibitor SiMe₃(NMe₂) [(dimethylamino)trimethylsilane] on W(110), with half a layer of O in threefold hollows (2×1)", "layer": {"each_molecule_binds_by": "SiMe₃(NMe₂) → SiC₃H₉* + C₂H₆N*", "molecules_in_the_full_cell": 2, "molecules_per_nm2": 1.2, "note": "The layer is taken as given here, whether or not it would form and last at a process's temperature."}, "notation": "A star marks what is bound to the surface, and an inhibitor's group is written as its formula in square brackets.", "series": [{"series": "Selective deposition: HfCl₄ [hafnium tetrachloride] on a layer of SiMe₃(NMe₂) [(dimethylamino)trimethylsilane] on each surface", "what_changes": "the surface"}, {"series": "Selective deposition: each precursor on a layer of SiMe₃(NMe₂) [(dimethylamino)trimethylsilane] on W(110), with half a layer of O in threefold hollows (2×1)", "what_changes": "the precursor"}, {"series": "Selective deposition: HfCl₄ [hafnium tetrachloride] on a layer of each inhibitor on W(110), with half a layer of O in threefold hollows (2×1)", "what_changes": "the inhibitor"}], "method": {"slab": "The slab was cut from the bulk crystal, with 4 atomic layers. The lowest 2 are held at the bulk's places. Its pattern was then repeated in a wider cell. Learned potentials proposed the layer's packing. For this record DFT relaxed all but the 48 held atoms of the slab's 152 (W₉₆Si₂C₁₀H₃₀N₂O₁₂), in a periodic cell of 13.78 by 12.94 Å at 108° (1.70 nm²) that is 27.5 Å high. Those atoms and that height are the full layer's.", "dft": "Plane-wave PAW DFT, with a cutoff of 540 eV (around which the plane waves fade out), a 2×2 mesh of k-points shifted from Γ by 0.5 and 0.5 of a step, Gaussian smearing of 0.2 eV and a dipole correction. Each gas is one molecule in a box, at the same cutoff. Structures were converged on r²SCAN+rVV10's own forces, to 0.05 eV/Å, or at worst 0.1, unless a doubt says otherwise, by our optimiser, in which a learned potential only chooses the next point. Each energy is then a single point with a search for lower electronic states, magnetic ones included. The values in optB88-vdW and rev-vdW-DF2 are such single points on r²SCAN+rVV10's structures, and not those methods' own minima or saddles.", "search": "The structures were proposed by the potential PET-MAD (PET-MAD-S 1.6, learned from r²SCAN without spin), with D3(BJ) added. For binding, the whole precursor was dropped on the layer from up to 32 starts, and the lowest were briefly annealed with the layer. A reaction's own start counts as bound too, unless the potential's way in to it has a hump that would hinder it. A lower start behind such a hump is noted, or listed as a reaction if it binds by over 1.8 eV. Each search's energies count from the lowest, in DFT, of a few forms of the layer alone, among them any lower one that it had itself made. These reactions were searched, unless a note says otherwise: the sort that is fastest on the clean face and up to two others, at the roomiest places that the layer leaves, and the likeliest of a few sorts of attack on the inhibitor. For each, the precursor was lowered into the layer from up to 32 starts, held with its bonds half made, and annealed. The lowest structures were climbed to saddles, or scanned along those bonds. Where the top was low, the precursor was also drawn back out by stages, to look for a higher point on its way in. DFT then converged the best path's top and its products, but didn't follow the path between them. A saddle has a negative curvature in DFT along the reacting bonds, and may have soft unstable motions besides. Where none was reached, the top is a structure that springs held, without the springs' energy, which can lie above or below the true saddle. Where the way in has a top too, the values are for the one whose free energy at 500 K is estimated to be higher, and each rate takes whichever is higher by its own method and temperature. A second learned potential also annealed some of the best structures, and its structure is used where DFT found that clearly lower. A lower pose or path, or another reaction altogether, may exist.", "states": "All of these are r²SCAN+rVV10's, unless a key names another method. An atom's number is its place in the cell, and a bonded neighbour is any atom within about 1.3 times the sum of the covalent radii, which at a saddle can be a mere contact. Energies count from the surface before the step, with any arriving gas far away. The dipole is the whole cell's, and is positive where its positive end is on top. The room above a site is the mean distance to the inhibitors' nearest heavy atom from points 1.5, 3 and 4.5 Å above it, each counted up to 6 Å. Positions are those of the precursor and the atoms that hold it, with the vacuum along +z.", "rates": "Rates are by transition-state theory, from each named method's energies on r²SCAN+rVV10's structures, with a value for each temperature. The spread is the range of the methods' logarithms. rev-vdW-DF2 and optB88-vdW are close kin, so their agreement shows little. Gases are ideal, with their translation, rigid rotation, symmetry number and spin. Vibrations from the clean face are r²SCAN+rVV10's harmonic ones for the same sort of state without the inhibitor, so they leave out any entropy that crowding takes. Estimated vibrations come from a rule of ours, which turns a gas's rigid motions into soft vibrations and is fitted to calculated ones, so their prefactors are only typical ones. On 919 calculated states, most of them outside that fit, it misses the free energy's thermal part by 12% on average (about 13-fold in a rate at 280 °C), and by far more with bulky ligands, so it's shifted to match a like calculated state where there is one. Every site is taken to cover 0.2 nm², to match the calculated one, to ignore its neighbours and to trap each molecule that strikes it while it's empty. Desorption follows from that by detailed balance. “At once” marks a constant over kT/h, about 10¹³ s⁻¹, where this theory fails and no spread is given. A reaction's rate is how fast an unreacted site is converted for good, if that were its only reaction. A product can fall back until its by-product leaves, or until a further step uses it up, which is assumed to take a second. Only the time that a site spends unreacted is counted, so a rate can exceed that step's. The rate includes the wait for a molecule, so it can't exceed the collisions, and methods that all reach that limit may still differ on the barrier. Tunnelling, other conformers and a weakly bound molecule's free gliding are left out, so the spread isn't the whole error. These are single steps on an ideal face, and not rates of growth."}, "known_errors": ["This method's transition states missed our check against measurements: r²SCAN+rVV10 put 18 of 19, mostly of small molecules on silicon and metals, lower against the gas than experiments do, and was off by 0.38 eV on average (76% of their mean size, or 3.7 decades in a rate at 250 °C), and rev-vdW-DF2 by 0.30 eV (59%). A second check judged r²SCAN+rVV10's mean errors by pass marks that we fixed beforehand. Its measurements are mostly of small molecules, and its desorptions mostly of weakly bound ones, near 200 K. The 55 free-energy barriers to desorption from metals were 22% off, mostly too high, which passes, but is no better than guessing one value for all (rev-vdW-DF2 was 30% off, mostly too low, and misses). Without Au and Ag r²SCAN+rVV10's error is 32%, which would miss. The 31 on bare oxides and graphite were 18% off, which passes (rev-vdW-DF2 was 29% off, and misses). The 20 prefactors of desorption were 1.5 decades off, mostly too high, which only just passes, but is no better than guessing one value for all. The 16 free-energy barriers to a first reaction on metals were 26% off, mostly too low, which misses (rev-vdW-DF2 was 26% off, mostly too low, and misses). The 14 free-energy barriers to a layer's decomposition on metals were 51% off, mostly too high, which misses, and is no better than guessing one value for all (rev-vdW-DF2 was 50% off, and misses). The worst was four times too high, in a perfect layer that left its fragments no free site, and 3 more layers gave no value. The 10 chances that a precursor reacts at a collision were 4.2 decades off, too high in 8, which misses, and is no better than guessing one value for all (rev-vdW-DF2 was 4.0 decades off, too high in 8, and misses). About half of those references are our estimates from the dose that saturates a face, whereas the calculation is for its best site. The 12 chances that H₂ or CH₄ reacts at a collision with a metal were 1.6 decades off, too high in 12, which passes (rev-vdW-DF2 was 1.0 decades off, too high in 10, and passes). The 43 full layers' densities were 27% off, which misses. On metals the outcome was right for 42 of 43 molecules that react on heating, and 18 of 27 that leave whole, which misses. Another 5 of its slowest cases hadn't ended. No rate was checked for a precursor of Mo, Ru or Hf, on a native oxide, or for any precursor on a layer.", "The layer is one packing in a small periodic cell, on an ideal slab, and a missing molecule repeats in every cell. A real layer has a range of gaps, and boundaries and dirt, and can spread aside to make room. A co-reactant can also change it, as by hydrolysing a silane's remaining ligands. So these numbers don't say whether a real film grows. No barrier in a layer has been checked against a measurement.", "Forty cases on layers were searched again, from another seed and with twice the effort. In r²SCAN+rVV10, 76 bound states moved by 0.06 eV on average (5% of the binding), and three were lower by 0.2 to 0.9 eV. 126 reactions' tops moved by 0.15 eV (13% of their mean distance from the gas's level): 12 were lower by 0.2 to 1.3 eV, and 14 higher by 0.2 to 1.0. So the fastest rate at 250 °C moved over a hundredfold on 17 of 75 faces. Both searches share their potentials and their rules for sites, and can miss the same path.", "Outside the rates, energies are electronic ones, extrapolated to no smearing, with no zero-point, thermal or entropy terms and no spin–orbit coupling. They hold for this slab and coverage, and the slab's size wasn't varied for this case.", "These are calculated steps on ideal slabs, and no forecast of whether or where a film grows, even where the methods agree. A rule that we built on such steps called 22 of 50 published cases of selective deposition rightly (44%), where always saying “no selectivity” gets 25."], "on_the_full_layer": {"the_layer_alone": {"room_above_the_roomiest_site_Å": 4.0, "work_function_eV": 3.63, "dipole_e_Å": 1.38}, "binding": {"value": {"quantity": "adsorption energy of the whole precursor, which is negative where it binds", "eV": {"r²SCAN+rVV10": -1.77, "optB88-vdW": -1.58, "rev-vdW-DF2": -1.4}, "agreement": "The slab's 3 methods with dispersion agree on the sign, and span 0.37 eV, or 21% of r²SCAN+rVV10's value."}, "held_by": "bonding of its Hf to the face's O, bonding of its Hf to the face's W and bonding of its Cl to the face's W", "shortest_distances_Å": {"its Hf to the face's W": 3.17, "its Hf to the face's O": 2.11}, "height_of_its_Hf_above_the_undisturbed_layer's_highest_heavy_atom_Å": -1.0, "bader_charge_of_the_bound_molecule_e": -0.1}, "reactions": [{"sort": "scission of its Hf–Cl bond", "equation": "HfCl₄ → HfCl₃* + Cl*", "outcome": "Its products lie above any top that was found, so it rises to them.", "values": [{"quantity": "reaction energy with all the products on the surface, from the layer and the gas apart", "eV": {"r²SCAN+rVV10": -1.6, "optB88-vdW": -1.26, "rev-vdW-DF2": -1.16}, "agreement": "The slab's 3 methods with dispersion agree on the sign, and span 0.44 eV, or 28% of r²SCAN+rVV10's value."}], "states": [{"state": "the products on the surface", "energy_eV": -1.6, "lengths_Å": {"Hf153–Cl154": 3.39, "Hf153–O104": 2.07, "Cl154–W94": 2.69}, "height_of_its_Hf_above_the_undisturbed_layer's_highest_heavy_atom_Å": -1.1, "bonded_neighbours_Å": {"W94": "O106 2.05, O104 2.17, 10 W at 2.64 to 3.16, Cl154 2.69, Hf153 3.20", "O104": "W92 2.06, W94 2.17, W80 2.21, Hf153 2.07", "Hf153": "O104 2.07, O106 2.12, Cl156 2.37, Cl155 2.38, Cl157 2.44, W82 3.11, W94 3.20, W80 3.34", "Cl154": "W77 2.48, W73 2.69, W94 2.69"}, "bader_charges_e": {"W94": 0.59, "O104": -1.27, "Hf153": 2.41, "Cl154": -0.61}, "work_function_eV": 4.2, "dipole_e_Å": 0.85}], "notes_on_the_results": {"doubts": ["Its own way in had a hump, which isn't counted, since in the learned potential another pose gets to the face more easily. No path between the two was searched."]}}, {"sort": "an attack at the N that anchors the inhibitor, with a ligand going to the face's W", "equation": "[C₂H₆N]* + HfCl₄ → Cl* + [C₂H₆N]HfCl₃*", "outcome": "DFT converged a saddle.", "doubts": ["Some of these results are doubtful; see the notes after them."], "values": [{"quantity": "energy of the saddle, from the layer and the gas apart", "eV": {"r²SCAN+rVV10": -0.57, "optB88-vdW": -0.5, "rev-vdW-DF2": -0.27}, "agreement": "The slab's 3 methods with dispersion agree on the sign, and span 0.30 eV, or 53% of r²SCAN+rVV10's value."}, {"quantity": "barrier, from the bound precursor to the saddle", "eV": {"r²SCAN+rVV10": 1.19, "optB88-vdW": 1.08, "rev-vdW-DF2": 1.13}, "agreement": "The slab's 3 methods with dispersion span 0.11 eV, or 9% of r²SCAN+rVV10's value."}, {"quantity": "reaction energy with all the products on the surface, from the layer and the gas apart", "eV": {"r²SCAN+rVV10": -1.93, "optB88-vdW": -1.8, "rev-vdW-DF2": -1.58}, "agreement": "The slab's 3 methods with dispersion agree on the sign, and span 0.35 eV, or 18% of r²SCAN+rVV10's value."}, {"quantity": "reaction energy with its last product in the gas, from the layer and the gas apart", "eV": {"r²SCAN+rVV10": 0.31, "optB88-vdW": 0.31, "rev-vdW-DF2": 0.29}, "agreement": "The slab's 3 methods with dispersion agree on the sign, and span 0.02 eV, or 6% of r²SCAN+rVV10's value."}], "states": [{"state": "the reaction's top", "energy_eV": -0.57, "lengths_Å": {"Hf153–N123": 3.2, "Hf153–Cl154": 2.36, "Cl154–W91": 3.83}, "height_of_its_Hf_above_the_undisturbed_layer's_highest_heavy_atom_Å": -0.9, "bonded_neighbours_Å": {"W91": "O103 2.04, O100 2.15, 10 W at 2.65 to 3.20", "N123": "C122 1.46, C124 1.47, W75 2.10", "Hf153": "O100 2.11, O98 2.24, Cl154 2.36, Cl155 2.36, Cl156 2.36, Cl157 3.07, W88 3.11", "Cl154": "Hf153 2.36"}, "bader_charges_e": {"W91": 0.58, "N123": -1.15, "Hf153": 2.49, "Cl154": -0.64}, "work_function_eV": 4.36, "dipole_e_Å": 0.7}, {"state": "the products on the surface", "energy_eV": -1.93, "lengths_Å": {"Hf153–N123": 1.99, "Hf153–Cl154": 4.26, "Cl154–W91": 2.54}, "height_of_its_Hf_above_the_undisturbed_layer's_highest_heavy_atom_Å": -0.8, "bonded_neighbours_Å": {"W91": "O103 2.05, O100 2.22, Cl154 2.54, 10 W at 2.71 to 3.19", "N123": "C124 1.45, C122 1.46, Hf153 1.99", "Hf153": "N123 1.99, O98 2.15, O100 2.25, Cl156 2.37, Cl155 2.39, Cl157 2.87, W88 3.27", "Cl154": "W78 2.47, W91 2.54, W80 2.79"}, "bader_charges_e": {"W91": 0.71, "N123": -1.25, "Hf153": 2.49, "Cl154": -0.57}, "work_function_eV": 4.32, "dipole_e_Å": 0.74}, {"state": "the surface without what leaves", "energy_eV": 0.31, "lengths_Å": {"Cl154–W91": 2.57}, "bonded_neighbours_Å": {"W91": "O103 2.05, O100 2.11, Cl154 2.57, 10 W at 2.67 to 3.20", "Cl154": "W78 2.46, W91 2.57"}, "bader_charges_e": {"W91": 0.78, "Cl154": -0.57}, "work_function_eV": 3.94, "dipole_e_Å": 1.09}], "positions_Å": {"the reaction's top": "W74 8.24 6.18 12.73; W75 11.47 10.14 12.96; W76 6.35 8.23 12.65; W88 9.07 9.20 12.61; W91 7.28 11.29 12.68; W96 5.81 5.10 12.69; O98 9.32 7.64 14.00; O100 7.49 9.53 13.91; C122 12.07 8.24 15.39; N123 11.56 9.55 14.97; C124 11.93 10.50 16.02; Hf153 8.50 8.91 15.65; Cl154 8.91 11.18 16.15; Cl155 9.56 7.60 17.30; Cl156 6.44 9.04 16.80; Cl157 6.95 6.39 14.85"}, "notes_on_the_results": {"doubts": ["Its saddle wasn't followed down to the reactants and the products.", "Its own way in had a hump, which isn't counted, since in the learned potential another pose gets to the face more easily. No path between the two was searched.", "Bonds that the equation doesn't show have changed in the reaction's top (Hf153–Cl157 parted), and its energy includes that.", "Bonds that the equation doesn't show have changed in the products on the surface (Hf153–Cl157 parted), and its energy includes that."]}}], "rates": {"celsius": [150, 250, 350], "gas_pressure_Pa": 10, "log10_collisions_with_a_site_per_second": [4.2, 4.1, 4.1], "the_whole_molecule": {"vibrations": "estimated", "entropy_of_adsorption_J_per_mol_K_at_250_C_and_1_bar": -179, "desorption": {"log10_prefactor_per_second_at_250_C": 17.2, "arrhenius_activation_energy_eV_at_250_C": {"r²SCAN+rVV10": 1.66, "rev-vdW-DF2": 1.28, "optB88-vdW": 1.47}, "log10_rate_constant_per_second": {"r²SCAN+rVV10": [-2.5, 1.3, 3.8], "rev-vdW-DF2": [1.9, 4.9, 6.8], "optB88-vdW": [-0.3, 3.1, 5.3], "spread": [4.4, 3.6, 3.0]}}, "log10_share_of_sites_taken_if_it_did_not_react": {"r²SCAN+rVV10": [0.0, 0.0, -0.2], "rev-vdW-DF2": [0.0, -0.8, -2.8], "optB88-vdW": [0.0, 0.0, -1.3], "spread": [0.0, 0.8, 2.6]}}, "reactions": [{"equation": "HfCl₄ → HfCl₃* + Cl*", "note": "Its energy rises all the way to its products, with no transition state. By r²SCAN+rVV10 at 150 °C its product mostly falls back, so its rate rests on the assumed further step, and would be higher if that is quicker.", "vibrations": "from the clean face and estimated", "log10_rate_per_site_per_second_if_it_were_the_only_reaction": {"r²SCAN+rVV10": [-2.1, -1.7, -1.6], "rev-vdW-DF2": [-2.8, -3.1, -4.7], "optB88-vdW": [-3.9, -3.2, -3.9], "spread": [1.8, 1.5, 3.1]}}, {"equation": "[C₂H₆N]* + HfCl₄ → Cl* + [C₂H₆N]HfCl₃*, where the inhibitor's group is in square brackets", "note": "By r²SCAN+rVV10 at 350 °C its product mostly falls back, so its rate rests on the assumed further step, and would be higher if that is quicker.", "vibrations": "estimated", "over_its_transition_state_from_the_bound_molecule": {"log10_prefactor_per_second_at_250_C": 13.1, "arrhenius_activation_energy_eV_at_250_C": {"r²SCAN+rVV10": 1.24, "rev-vdW-DF2": 1.18, "optB88-vdW": 1.13}, "log10_rate_constant_per_second": {"r²SCAN+rVV10": [-1.6, 1.2, 3.1], "rev-vdW-DF2": [-0.9, 1.8, 3.6], "optB88-vdW": [-0.3, 2.2, 4.0], "spread": [1.3, 1.0, 0.9]}}, "log10_reverse_rate_constant_per_second": {"r²SCAN+rVV10": [-3.5, -0.4, 1.8], "rev-vdW-DF2": [-3.1, 0.0, 2.1], "optB88-vdW": [-2.9, 0.1, 2.2], "spread": [0.6, 0.5, 0.4]}, "log10_rate_of_first_reaching_its_product_per_site_per_second": {"r²SCAN+rVV10": [-1.6, 1.2, 2.9], "rev-vdW-DF2": [-0.9, 1.0, 0.8], "optB88-vdW": [-0.3, 2.2, 2.7], "spread": [1.3, 1.2, 2.1]}, "log10_rate_per_site_per_second_if_it_were_the_only_reaction": {"r²SCAN+rVV10": [-1.6, 1.0, 1.1], "rev-vdW-DF2": [-0.9, 0.6, -1.3], "optB88-vdW": [-0.3, 1.8, 0.5], "spread": [1.3, 1.2, 2.4]}}]}}, "on_the_layer_with_one_molecule_missing": {"the_layer_alone": {"room_above_the_roomiest_site_Å": 5.9, "work_function_eV": 4.18, "dipole_e_Å": 0.87}, "binding": {"value": {"quantity": "adsorption energy of the whole precursor, which is negative where it binds", "eV": {"r²SCAN+rVV10": -2.26, "optB88-vdW": -1.93, "rev-vdW-DF2": -1.84}, "agreement": "The slab's 3 methods with dispersion agree on the sign, and span 0.42 eV, or 19% of r²SCAN+rVV10's value."}, "held_by": "bonding of its Hf to the face's O, bonding of its Cl to the face's W and bonding of its Hf to the face's W", "shortest_distances_Å": {"its Cl to the face's W": 2.56, "its Hf to the face's O": 2.1}, "height_of_its_Hf_above_the_undisturbed_layer's_highest_heavy_atom_Å": -1.1, "bader_charge_of_the_bound_molecule_e": -0.12}, "reactions": [{"sort": "scission of its Hf–Cl bond", "equation": "HfCl₄ → HfCl₃* + Cl*", "outcome": "DFT converged a saddle, which in the learned potential leads from the whole precursor to the products. On the way in between the inhibitors, the potential found no hump that lay above both its own top of the reaction and a level 1.1 eV under the gas.", "values": [{"quantity": "energy of the saddle, from the layer and the gas apart", "eV": {"r²SCAN+rVV10": -2.16, "optB88-vdW": -1.93, "rev-vdW-DF2": -1.78}, "agreement": "The slab's 3 methods with dispersion agree on the sign, and span 0.38 eV, or 18% of r²SCAN+rVV10's value."}, {"quantity": "barrier, from the bound precursor to the saddle", "eV": {"r²SCAN+rVV10": 0.1, "optB88-vdW": 0.0, "rev-vdW-DF2": 0.05}, "agreement": "The slab's 3 methods with dispersion span 0.10 eV, or 100% of r²SCAN+rVV10's value."}, {"quantity": "reaction energy with all the products on the surface, from the layer and the gas apart", "eV": {"r²SCAN+rVV10": -2.27, "optB88-vdW": -1.9, "rev-vdW-DF2": -1.84}, "agreement": "The slab's 3 methods with dispersion agree on the sign, and span 0.43 eV, or 19% of r²SCAN+rVV10's value."}], "states": [{"state": "the reaction's top", "energy_eV": -2.16, "lengths_Å": {"Hf131–Cl132": 2.65, "Hf131–O105": 2.16, "Cl132–W95": 2.86}, "height_of_its_Hf_above_the_undisturbed_layer's_highest_heavy_atom_Å": -1.0, "bonded_neighbours_Å": {"W95": "O107 2.05, O105 2.17, 10 W at 2.59 to 3.20, Cl132 2.86, Hf131 3.17", "O105": "W93 2.07, W81 2.14, W95 2.17, Hf131 2.16", "Hf131": "O107 2.13, O105 2.16, Cl134 2.34, Cl133 2.35, Cl135 2.48, Cl132 2.65, W95 3.17, W83 3.42", "Cl132": "Hf131 2.65, W82 2.66, W95 2.86"}, "bader_charges_e": {"W95": 0.55, "O105": -1.27, "Hf131": 2.51, "Cl132": -0.63}, "work_function_eV": 4.67, "dipole_e_Å": 0.41}, {"state": "the products on the surface", "energy_eV": -2.27, "lengths_Å": {"Hf131–Cl132": 3.6, "Hf131–O105": 2.05, "Cl132–W95": 2.6}, "height_of_its_Hf_above_the_undisturbed_layer's_highest_heavy_atom_Å": -1.2, "bonded_neighbours_Å": {"W95": "O107 2.05, O105 2.22, Cl132 2.60, 10 W at 2.66 to 3.17, Hf131 3.22", "O105": "Hf131 2.05, W93 2.08, W95 2.22, W81 2.24", "Hf131": "O105 2.05, O107 2.16, Cl134 2.34, Cl133 2.37, Cl135 2.49, W83 3.00, W81 3.20, W95 3.22", "Cl132": "W82 2.45, W95 2.60, W74 2.79"}, "bader_charges_e": {"W95": 0.6, "O105": -1.26, "Hf131": 2.4, "Cl132": -0.56}, "work_function_eV": 4.52, "dipole_e_Å": 0.55}], "positions_Å": {"the reaction's top": "W81 6.74 0.03 12.65; W82 10.04 4.11 12.73; W83 4.92 2.04 12.74; W93 9.45 1.00 12.70; W95 7.66 3.10 12.65; O105 7.82 1.35 13.94; Hf131 6.79 2.29 15.59; Cl132 8.94 3.77 15.12; Cl133 7.35 0.37 16.82; Cl134 6.44 3.83 17.32; Cl135 4.40 1.70 15.35"}}, {"sort": "the reaction of a pose as DFT relaxed it", "equation": "HfCl₄ → its products* (Hf–Cl parted)", "outcome": "A pose that the learned potential had reached from the gas, with springs keeping the precursor whole, reacted as DFT relaxed it. No barrier before that pose was searched for.", "values": [{"quantity": "reaction energy with all the products on the surface, from the layer and the gas apart", "eV": {"r²SCAN+rVV10": -2.19, "optB88-vdW": -1.96, "rev-vdW-DF2": -1.82}, "agreement": "The slab's 3 methods with dispersion agree on the sign, and span 0.37 eV, or 17% of r²SCAN+rVV10's value."}], "states": [{"state": "the products on the surface", "energy_eV": -2.19, "height_of_its_Hf_above_the_undisturbed_layer's_highest_heavy_atom_Å": -0.9, "bonded_neighbours_Å": {"Hf131": "O107 2.08, O105 2.18, Cl132 2.34, Cl134 2.36, Cl133 2.36, W95 3.23, W83 3.45"}, "bader_charges_e": {"Hf131": 2.48}, "work_function_eV": 4.74, "dipole_e_Å": 0.34}]}], "not_searched": ["No further reaction was searched, since in the learned potential the precursor reacts freely with the face itself."], "rates": {"celsius": [150, 250, 350], "gas_pressure_Pa": 10, "log10_collisions_with_a_site_per_second": [4.2, 4.1, 4.1], "the_whole_molecule": {"vibrations": "estimated", "entropy_of_adsorption_J_per_mol_K_at_250_C_and_1_bar": -179, "desorption": {"log10_prefactor_per_second_at_250_C": 17.2, "arrhenius_activation_energy_eV_at_250_C": {"r²SCAN+rVV10": 2.15, "rev-vdW-DF2": 1.73, "optB88-vdW": 1.82}, "log10_rate_constant_per_second": {"r²SCAN+rVV10": [-8.4, -3.5, -0.1], "rev-vdW-DF2": [-3.3, 0.6, 3.3], "optB88-vdW": [-4.5, -0.3, 2.5], "spread": [5.1, 4.1, 3.4]}}, "log10_share_of_sites_taken_if_it_did_not_react": {"r²SCAN+rVV10": [0.0, 0.0, 0.0], "rev-vdW-DF2": [0.0, 0.0, -0.1], "optB88-vdW": [0.0, 0.0, 0.0], "spread": [0.0, 0.0, 0.1]}}, "reactions": [{"equation": "HfCl₄ → HfCl₃* + Cl*", "note": "By r²SCAN+rVV10 at 150 °C its product mostly falls back, so its rate rests on the assumed further step, and would be higher if that is quicker.", "vibrations": "from the clean face and estimated", "over_its_transition_state_from_the_bound_molecule": {"log10_prefactor_per_second_at_250_C": 13.1, "arrhenius_activation_energy_eV_at_250_C": {"r²SCAN+rVV10": 0.15, "rev-vdW-DF2": 0.1, "optB88-vdW": 0.04}, "log10_rate_constant_per_second": {"r²SCAN+rVV10": [11.3, 11.7, 11.9], "rev-vdW-DF2": [11.9, 12.1, 12.3], "optB88-vdW": [12.6, 12.7, 12.8], "spread": [1.3, 1.0, 0.9]}}, "log10_reverse_rate_constant_per_second": {"r²SCAN+rVV10": [11.2, 11.6, 11.8], "rev-vdW-DF2": [11.9, 12.1, 12.3], "optB88-vdW": [12.9, 13.0, 13.0], "spread": [1.7, 1.4, 1.2]}, "log10_rate_of_first_reaching_its_product_per_site_per_second": {"r²SCAN+rVV10": [4.2, 4.1, 4.1], "rev-vdW-DF2": [4.2, 4.1, 4.1], "optB88-vdW": [4.2, 4.1, 4.1], "spread": [0.0, 0.0, 0.0]}, "log10_rate_per_site_per_second_if_it_were_the_only_reaction": {"r²SCAN+rVV10": [0.1, 0.1, 0.1], "rev-vdW-DF2": [0.0, 0.0, -0.1], "optB88-vdW": [-0.3, -0.3, -0.2], "spread": [0.4, 0.4, 0.3]}}, {"equation": "HfCl₄ → its products* (Hf–Cl parted)", "note": "No barrier was found on the path to its product. By r²SCAN+rVV10 at 150 °C its product mostly falls back, so its rate rests on the assumed further step, and would be higher if that is quicker.", "vibrations": "estimated", "log10_rate_per_site_per_second_if_it_were_the_only_reaction": {"r²SCAN+rVV10": [-0.8, -0.6, -0.5], "rev-vdW-DF2": [-0.2, -0.2, -0.2], "optB88-vdW": [0.3, 0.2, 0.2], "spread": [1.1, 0.8, 0.7]}}]}}, "run_times": ["annealing of the layer with the learned potential PET-MAD and D3(BJ), 2 runs (130 to 152 atoms): 310 to 392 s each on 16 vCPUs (Intel Xeon).", "search for the precursor's poses on the layer with the learned potential PET-MAD and D3(BJ), 2 runs (135 to 157 atoms): 707 to 904 s each on 16 vCPUs (AMD EPYC).", "search for the precursor's reaction in the layer with the learned potential PET-MAD and D3(BJ), 3 runs (135 to 157 atoms): 1,835 to 4,257 s each on 16 vCPUs (AMD EPYC).", "r²SCAN+rVV10 relaxation of a molecule in the DFT code, with the learned potential PET-MAD choosing the steps, 2 runs (5 to 13 atoms): 19 to 107 s each on 8 vCPUs (AMD EPYC, Intel Xeon).", "r²SCAN+rVV10 single point of a molecule in the DFT code, with a search for lower electronic states, 2 runs (5 to 13 atoms): 35 to 195 s each on 8 vCPUs (AMD EPYC, Intel Xeon).", "r²SCAN+rVV10 relaxation, with the learned potential PET-MAD choosing the steps, 9 runs (130 to 157 atoms): 61 to 1,212 s each on 16 vCPUs (AMD EPYC, Intel Xeon).", "anneals by molecular dynamics, and relaxations with a learned potential, and not DFT, 7 runs (135 to 157 atoms): 113 to 190 s each on one shared H100.", "a run of the DFT code that needed more memory, 3 runs (144 to 157 atoms): 1,306 to 4,050 s each on 16 vCPUs (AMD EPYC, Intel Xeon).", "r²SCAN+rVV10 single point, with a search for lower electronic states, 3 runs (144 to 157 atoms): 529 to 805 s each on 32 vCPUs (AMD EPYC).", "r²SCAN+rVV10 single point, with a search for lower electronic states, 9 runs (130 to 157 atoms): 1,072 to 4,664 s each on 16 vCPUs (AMD EPYC, Intel Xeon).", "r²SCAN+rVV10 search for a saddle in the DFT code, with the learned potential PET-MAD choosing the steps, 3 runs (135 to 157 atoms): 451 to 1,594 s each on 16 vCPUs (AMD EPYC).", "rev-vdW-DF2 single point, with a search for lower electronic states, 12 runs (130 to 157 atoms): 485 to 2,141 s each on 16 vCPUs (AMD EPYC, Intel Xeon).", "optB88-vdW single point, with a search for lower electronic states, 12 runs (130 to 157 atoms): 477 to 2,648 s each on 16 vCPUs (AMD EPYC, Intel Xeon).", "rev-vdW-DF2 single point of a molecule in the DFT code, with a search for lower electronic states, 2 runs (5 to 13 atoms): 25 to 69 s each on 8 vCPUs (AMD EPYC, Intel Xeon).", "optB88-vdW single point of a molecule in the DFT code, with a search for lower electronic states, 2 runs (5 to 13 atoms): 25 to 71 s each on 8 vCPUs (AMD EPYC, Intel Xeon)."]}